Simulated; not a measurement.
{"formula": "CaAc2InN", "space_group": "P4/mmm", "property": "electric field gradients and quadrupole couplings", "method": {"name": "r²SCAN+rVV10", "program": "dft", "known_error": "In our tests on 74 crystals, 83 quadrupole couplings of various elements lay typically 10% from the measured ones, and within 25% four times in five, though small ones can be far off."}, "notes": ["The gradients are for atoms at rest. Vzz is the tensor's principal value of largest size. A coupling is the size of eQVzz/h, for the isotope's tabulated quadrupole moment Q (Stone, IAEA, INDC(NDS)-0833, 2021).", "Spin–orbit coupling is left out, which can move the gradients at and beside In. In our tests it moved some heavy elements' by next to nothing, and Bi's in Bi₂Se₃ by over half.", "We haven't compared a gradient at Ac with measurement, so the known error doesn't cover it."], "caution": "Some of these results are doubtful; see the notes after them.", "structure": {"cell": {"a": 5.338, "c": 4.971}, "sites": [["Ca", "1a", 0, 0, 0], ["Ac", "2e", 0, 0.5, 0.5], ["In", "1c", 0.5, 0.5, 0], ["N", "1b", 0, 0, 0.5]], "relaxed_in": "r²SCAN+rVV10", "starting_structure": "a calculated one from the Alexandria database"}, "values": {"sites": {"Ca": {"Vzz_1e21_V_per_m2": -6.91, "asymmetry": 0.0, "isotope": "43Ca", "quadrupole_coupling_size_MHz": 6.81, "highest_NQR_line_MHz": 1.46}, "Ac": {"Vzz_1e21_V_per_m2": -47.3, "asymmetry": 0.27}, "In": {"Vzz_1e21_V_per_m2": -0.31, "asymmetry": 0.0, "Vzz_axis": "along c", "isotope": "115In", "quadrupole_coupling_size_MHz": 5.75, "highest_NQR_line_MHz": 0.958}, "N": {"Vzz_1e21_V_per_m2": 1.99, "asymmetry": 0.0, "isotope": "14N", "quadrupole_coupling_size_MHz": 0.985, "highest_NQR_line_MHz": 0.738}}}, "ground_state": {"method": "r²SCAN+rVV10", "program": "dft", "energy_above_hull_meV_per_atom": 0, "magnetic_order": "none"}, "notes_on_the_results": {"notes": ["At In, a coarser mesh of k-points changes the gradient by 6%.", "By Löwdin's projections, In's p orbital along the axis of Vzz holds 0.78 electrons, and the two across it 0.85 each on average. These counts move charge from anions to cations, so they compare only between sites with like neighbours, and to about 0.03 electron. In our tests an imbalance of under 0.2 electron followed the gradient poorly.", "At Ca, Ac and N, a coarser mesh of k-points may change the gradient by up to a quarter, or by 0.04 × 10²¹ V/m² where it is small."]}, "run_times": {"this_property": ["r²SCAN+rVV10 single point with electric field gradients (5 atoms, 2,662 k-points): 11 s on 16 vCPUs (Intel Xeon).", "r²SCAN+rVV10 single point with electric field gradients (5 atoms, 1,296 k-points): 30 s on 4 vCPUs (Intel Xeon).", "r²SCAN+rVV10 single point (5 atoms, 600 k-points): 24 s on 4 vCPUs (Intel Xeon).", "Together these used 6.5 vCPU-minutes."]}}